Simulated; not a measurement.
{"formula": "Zr3RhPt2ZnIn2", "space_group": "Amm2", "property": "plasma frequency and Fermi velocity", "method": {"name": "r²SCAN", "program": "The DFT code and BoltzTraP2 26.3.1", "known_error": "In our tests on 28 metals, its plasma frequencies missed the measured ones by 13% in the median and were mostly too high, most of all in the magnets Fe and FeSn, at 1.7 and 2.6 times the measured."}, "notes": ["BoltzTraP2 interpolated the bands from 531 irreducible k-points. The sums over the Fermi surface are at 300 K, without spin–orbit coupling. The plasma frequency is Drude's, unscreened. All electrons are taken to have one mean free path λ, which isn't calculated. Correlations that make electrons heavier are left out."], "structure": {"cell": {"a": 3.462, "b": 12.884, "c": 7.502}, "sites": [["Zr", "2a", 0, 0, 0], ["Zr", "4d", 0, 0.1885, 0.3835], ["Rh", "2a", 0, 0, 0.5634], ["Pt", "4e", 0.5, 0.1659, 0.0925], ["Zn", "2b", 0.5, 0, 0.3107], ["In", "4e", 0.5, 0.131, 0.725]], "relaxed_in": "r²SCAN", "starting_structure": "a calculated one from the Open Quantum Materials Database"}, "values": {"plasma_frequency_eV": 3.02, "rms_fermi_velocity_1e5_m_per_s": 3.19, "resistivity_times_mean_free_path_1e-16_ohm_m2": 19.6, "lowest_plasma_frequency_eV": 1.7, "highest_plasma_frequency_eV": 4.42, "resistivity_times_mean_free_path_along_best_axis_1e-16_ohm_m2": 10.5, "resistivity_times_mean_free_path_along_worst_axis_1e-16_ohm_m2": 44.9}, "ground_state": {"method": "r²SCAN", "program": "dft", "energy_above_hull_meV_per_atom": 13, "magnetic_order": "none"}, "notes_on_the_results": {"notes": ["The plasma frequency is 4.42 eV along a, 2.19 along c and 1.70 along b, with a root mean square of 3.02. On their own k-mesh, these sums have 0.63 states per eV and atom at the Fermi level.", "The resistivity times λ is 10.5 × 10⁻¹⁶ Ω m² along a, 27.7 along c and 44.9 along b, with a harmonic mean of 19.6."]}, "run_times": {"this_property": ["r²SCAN single point with band energies (9 atoms, 252 k-points, bands at 90 k-points): 37 s on 4 vCPUs (AMD EPYC).", "r²SCAN single point with band energies, 4 runs (9 atoms, 252 k-points): from 17 s (bands at 215 k-points) to 28 s (bands at 320 k-points) on 16 vCPUs (AMD EPYC), summing to 97 s.", "BoltzTraP2, band interpolation and Boltzmann transport, 3 runs (9 atoms, 5 bands): from 3 s (90 irreducible k-points) to 6 s (531 irreducible k-points) on 4 vCPUs (AMD EPYC), summing to 13 s.", "Together these used 29 vCPU-minutes."]}}